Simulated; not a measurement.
{"formula": "CuHg2AlTe4", "space_group": "Pmn2_1", "property": "point defect", "of": {"defect": "F on Te's site", "site": ["Te", "2a", 0, 0.1446, 0.6475]}, "method": {"name": "r²SCAN+rVV10 supercell at one k-point, searched from several starting structures in PBEsol, corrected for its size, and set against HSE06's band edges", "program": "VASP 6.6.1, with our DFT code for the band edges and the permittivity, and pydefect 0.10.1 for the correction"}, "notes": ["F₂ is taken as no richer than at 1000 K and 1 bar, and all else is at 0 K.", "Only the nearest neighbours are listed, so longer bonds may be left out.", "The remaining notes are on the crystal's structure and ground state.", "The ground state's two gaps alone don't show whether spin–orbit coupling has inverted the bands.", "r²SCAN+rVV10 puts Cu's and Ag's filled d levels too high, so such a compound's gap is typically 0.6 to 1.1 eV too narrow, and can close.", "With spin–orbit coupling a gap in r²SCAN+rVV10 is usually too narrow, unless the bands are inverted, so it needn't be nearer the real one than the gap without."], "caution": "Some of these results are doubtful; see the notes after them.", "structure": {"cell": {"a": 8.758, "b": 7.67, "c": 7.291}, "sites": [["Cu", "2a", 0, 0.1577, 0], ["Hg", "4b", 0.2475, 0.3282, 0.4918], ["Al", "2a", 0, 0.8324, 0.4999], ["Te", "2a", 0, 0.1446, 0.6475], ["Te", "2a", 0, 0.8524, 0.1398], ["Te", "4b", 0.244, 0.3191, 0.1053]], "relaxed_in": "r²SCAN+rVV10", "starting_structure": "a calculated one from the Alexandria database"}, "values": {"host_band_gap_eV": 1.01, "stable_charges": [1, -1], "transition_levels": [{"charges": "+1/-1", "above_valence_band_eV": 0.39, "below_conduction_band_eV": 0.62}], "formation_energy_with_fermi_level_at_valence_band_top_eV": {"+1": 1.39, "-1": 2.17, "-2": 3.41, "-3": 4.59}, "formation_energy_with_fermi_level_in_mid_gap_eV": 1.67, "growth_for_these_energies": {"favours_the_defect": "most", "chemical_potentials_from_elements_at_0_K_eV": {"F": -4.89, "Te": -0.32}, "in_equilibrium_with": ["the phases into which the crystal would decompose, in its place", "elemental Cu", "solid HgTe from the Materials Project", "solid CuAlTe₂ from the Materials Project", "solid AlF₃ from the Materials Project", "solid HgAl₂Te₄ from the Materials Project"]}}, "ground_state": {"method": "r²SCAN+rVV10", "program": "our DFT code", "energy_above_hull_meV_per_atom": 7, "magnetic_order": "none"}, "notes_on_the_results": {"notes": ["Charges from +1 to −3 were calculated, in a supercell of 48 atoms whose images lie 10.6 Å apart. There, at one mean-value k-point, away from Γ, VASP relaxed 25 defect structures with PBEsol, and then, with r²SCAN+rVV10, the best at each charge that the defect held. A relaxation stops, often at its first step in the second functional, once it is predicted to gain under 4 meV more in the first or 8 meV in the second, and that gain is counted. One that runs out of steps may have up to 50 meV left. The size correction (after Kumagai and Oba) uses a static permittivity of 13.6 to 15.5 by axis, from our DFT code's perturbation theory with r²SCAN. That functional gives this crystal a direct gap of only 0.54 eV, so the permittivity is a rough one, from a coarse k-mesh that avoids the points of high symmetry. Of three sites it is on the one that is lowest at a charge of +1, by 0.04 and 0.09 eV in PBEsol. Its other charges were started only there, and on another site its levels may differ.", "Aligned by the mean electrostatic potential, HSE06's valence-band top lies 0.31 eV below r²SCAN+rVV10's, and its conduction-band bottom 0.18 eV above r²SCAN+rVV10's, whose gap is 0.52 eV with the supercell's settings. These values leave out spin–orbit coupling, which narrows the ground state's gap by 0.19 eV. Unless it is said below, a deep level stays put while those edges move, so its depth changes by that edge's shift.", "The level (+1/−1) takes more than one electron at once (negative U), and there the charge 0 lies 0.36 eV higher by a hydrogen-like estimate.", "At a charge of +1, it has 1 Al at 1.67 Å, where Te had 1 Cu at 2.57 Å, 1 Al at 2.62 Å and 2 Hg at 2.82 Å (of which 1 Cu is now 3.81 Å away and 2 Hg are now 3.60 to 3.70 Å away), and lies 0.9 Å off the site. At a charge of −1, it has 1 Al at 1.67 Å and 1 Hg at 2.73 Å, where Te had 1 Cu at 2.57 Å, 1 Al at 2.62 Å and 2 Hg at 2.82 Å (of which 1 Cu is now 3.76 Å away and 1 Hg is now 3.47 Å away), and lies 1.2 Å off the site, and one Hg atom has moved 2.7 Å off its site.", "At a charge of −3 it or the atoms near it can rearrange, but the best such structure that was found misses being stable by 0.39 eV where it comes nearest: it has 1 Al at 1.67 Å and 1 Hg at 2.68 Å, where Te had 1 Cu at 2.57 Å, 1 Al at 2.62 Å and 2 Hg at 2.82 Å (of which 1 Cu is now 4.00 Å away and 1 Hg is now 3.27 Å away), and lies 1.3 Å off the site, and 2 Hg atoms have moved 2.0 to 2.4 Å off their sites.", "These energies put the crystal 7 meV per atom above its competing phases of other formulas, which is within the functional's error, so it is taken as level with them, which narrows the chemical potentials' range or fixes them."], "on_the_method": {"known_error": "Twenty donors' levels were 0.15 eV from measured ones on average, but the seven deeper than 0.1 eV were 0.4 off and the worst 1.4; formation energies were 0.5 eV off for Schottky and Frenkel pairs, nearly all in halides, and a like calculation of neutral oxygen vacancies was 0.8 eV off."}}, "run_times": {"this_property": ["Our DFT code, r²SCAN single point, 2 runs (16 atoms): 10 s (24 k-points) and 51 s (96 k-points) on 4 vCPUs.", "Our DFT code, r²SCAN single point with band energies, 2 runs (16 atoms): 12 s (54 k-points, bands at 4 k-points) and 19 s (48 k-points, bands at 74 k-points) on 16 vCPUs (Intel Xeon).", "Our DFT code, r²SCAN single point with band energies (16 atoms, 48 k-points, bands at 4 k-points): 52 s on 4 vCPUs (Intel Xeon Platinum 8488C).", "Our DFT code, HSE06 single point with band energies (16 atoms, 36 k-points, bands at 1 k-point): 3.7 min on 32 vCPUs (Intel Xeon).", "Our DFT code, HSE06 single point (16 atoms, 36 k-points): 1.9 min on 32 vCPUs (Intel Xeon).", "Our DFT code, r²SCAN DFPT permittivity and Born charges with their ground state (16 atoms, 3×3×3 k-mesh): 8.8 min on 16 vCPUs (AMD EPYC).", "Our DFT code, r²SCAN DFPT Γ-point phonons with their ground state (16 atoms, 3×3×3 k-mesh): 1.7 h on 16 vCPUs (AMD EPYC).", "pydefect, finite-size charge corrections, 25 runs: 2 to 5 s each on 4 vCPUs (Intel Xeon), summing to 75 s.", "Its runs, timed or not, include those on the perfect crystal, and any on an element, but not those behind its hull of competing phases."]}}